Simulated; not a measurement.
{"formula": "Gd2Cu2In", "space_group": "P4/mbm", "property": "orbital make-up of the electronic states", "method": {"name": "r²SCAN, with Löwdin's projections of the states", "program": "our DFT code", "known_error": "In our tests on 61 crystals, our DFT code and VASP agreed within 0.05 eV on a centre and 1 point on a share nine times in ten, but another choice of orbitals often changes a share by 10 to 60% of itself, and typically moves a centre by 0.1 eV, or by 0.3 for an early metal's d and 0.7 for a metal's p."}, "notes": ["Our DFT code projects the states on free atoms' orbitals, made orthogonal by Löwdin's method, and our own script averages over energy, so counts and shares are approximate.", "A shell's centre is the mean energy of the middle 80% of its filled states, over all its element's atoms, and its marks are the means around their 10% and 90% points. Its count includes its share of the bonds, so a formally empty shell has one too.", "r²SCAN puts Gd's filled 4f states about 3 eV too high, and its empty ones too low.", "Energies are from the Fermi level, and states are counted down to −12 eV, or −17 for Gd 5d, In 5s and In 5p. A shell may have gaps between its marks, so its centre is a mean and needn't be a level. Weight in a distant band can pull a mark far out, and the centre too.", "Densities of states are of both spins, and are converged to about 5%, except beside narrow peaks and in dips. Those at the Fermi level are averaged over about 0.1 eV, so beside a steep edge they take in its tail.", "The rest of the states lies in shells that aren't named, such as most elements' outer s, or in no orbital, as between the atoms. Most metals' empty p shells aren't projected on, so their neighbours' counts and shares take in part of that weight.", "The d shell of Gd is wide enough to take in part of the neighbours' states, so its weight in the filled states and at the Fermi level can be too high.", "These states are calculated without spin–orbit coupling, which would split Gd 4f and In 5p.", "The remaining notes are on the crystal's structure and ground state.", "r²SCAN can choose the wrong magnetic order in a metal."], "values": {"filled_shells": {"Gd 5d": {"electrons_per_atom": 2.3, "centre_eV": -2.15, "lower_mark_eV": -5.0, "upper_mark_eV": -0.3}, "Gd 4f": {"electrons_per_atom": 7.0, "centre_eV": -5.41, "lower_mark_eV": -5.5, "upper_mark_eV": -5.4}, "Cu 3d": {"electrons_per_atom": 9.7, "centre_eV": -3.31, "lower_mark_eV": -3.8, "upper_mark_eV": -2.7}, "In 5s": {"electrons_per_atom": 1.2, "centre_eV": -5.68, "lower_mark_eV": -7.0, "upper_mark_eV": -2.4}, "In 5p": {"electrons_per_atom": 2.5, "centre_eV": -1.99, "lower_mark_eV": -4.6, "upper_mark_eV": -0.4}}, "states_at_the_fermi_level_per_eV_per_atom": 0.48, "mean_states_per_eV_per_atom_in_ranges_from_the_fermi_level": {"−1.5 to 0 eV": 0.57, "−0.3 to 0 eV": 0.53, "0 to 0.3 eV": 0.58, "0 to 1.5 eV": 0.68}, "shares_at_the_fermi_level_percent": {"Gd 5d": 56, "In 5p": 16, "Cu 3d": 6, "Gd 4f": 3, "In 5s": 1, "the rest": 18}, "states_at_the_fermi_level_per_eV_per_atom_of_its_element": {"Gd 5d": 0.68, "Gd 4f": 0.036, "Cu 3d": 0.072, "In 5s": 0.021, "In 5p": 0.39}}, "structure": {"cell": {"a": 7.494, "c": 3.845}, "sites": [["Gd", "4g", 0.1738, 0.6738, 0], ["Cu", "4h", 0.3809, 0.8809, 0.5], ["In", "2b", 0, 0, 0.5]], "relaxed_in": "r²SCAN", "starting_structure": "a calculated one from the Open Quantum Materials Database"}, "ground_state": {"method": "r²SCAN", "program": "our DFT code", "energy_above_hull_meV_per_atom": 0, "magnetic_order": "ferromagnetic"}, "notes_on_the_results": {"notes": ["Within 1.5 eV of the Fermi level the density of states, per eV and atom and averaged over about 0.1 eV, is highest (1.15) at the upper end of that range. Within 1.5 eV of the Fermi level it is lowest (0.40) at the lower end of that range."]}, "run_times": {"this_property": ["Our DFT code, r²SCAN single point with density of states, 2 runs (10 atoms, 1,377-point k-mesh for the density of states, spin-polarised): 54 s (225 k-points) and 85 s (686 k-points) on 16 vCPUs (AMD EPYC)."]}}